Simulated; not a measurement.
{"formula": "Rb3InO3", "space_group": "C2/m", "property": "effective masses", "method": {"name": "r²SCAN without spin–orbit coupling or phonons, as the bare bands' conductivity masses, averaged over each edge's carriers at 300 K", "program": "The DFT code and BoltzTraP2 26.3.1", "known_error": "We have no test on bands as narrow as its holes', whose masses depend strongly on the functional, and whose real carriers often hop as small polarons, while in our tests the electrons' masses of 12 semiconductors were 8% off HSE06's."}, "notes": ["A carrier's mass is the harmonic mean over directions.", "The distance to the next band is the least at one k-point, among the states within 0.1 eV of the edge.", "A density-of-states mass gives the effective density of states at 300 K, and can lie under the conductivity mass where a band isn't parabolic.", "Values are capped at 50 mₑ. A heavier mass is only rough, and the interpolation's noise can make it far too light.", "The remaining notes are on the crystal's structure and ground state.", "The gap of an oxide of Zn, Cd, In or tetravalent Sn in r²SCAN is often half the real one."], "caution": "The crystal's structure or ground state is in some doubt; see the notes after the results.", "structure": {"cell": {"a": 7.634, "b": 11.87, "c": 6.969, "beta": 100.96}, "sites": [["Rb", "4g", 0, 0.1943, 0], ["Rb", "4h", 0, 0.2584, 0.5], ["Rb", "4i", 0.3675, 0, 0.1472], ["In", "4i", 0.1783, 0, 0.6475], ["O", "4i", 0.0974, 0, 0.338], ["O", "8j", 0.1969, 0.3584, 0.2298]], "relaxed_in": "r²SCAN", "starting_structure": "a calculated one from the Materials Project"}, "values": {"electron_mass_mₑ": 0.43, "electron_masses_by_direction_mₑ": {"at 13° from [101]": 0.39, "along b": 0.41, "at 7° from [10−1]": 0.49}, "electron_density_of_states_mass_mₑ": 0.42, "effective_density_of_conduction_states_at_300_K_per_cm3": 6.8e+18, "conduction_bottom_at": "Γ", "distance_to_the_next_conduction_band_eV": 2.48, "hole_mass_mₑ": 19, "hole_masses_by_direction_mₑ": {"at 14° from the normal to the bc plane": 11, "at 14° from c": 20, "along b": "over 50"}, "hole_density_of_states_mass_mₑ": 15, "effective_density_of_valence_states_at_300_K_per_cm3": 1.4e+21, "valence_top_at": "Γ", "distance_to_the_next_valence_band_eV": 0.0}, "ground_state": {"method": "r²SCAN", "program": "dft", "energy_above_hull_meV_per_atom": 8, "magnetic_order": "none"}, "notes_on_the_results": {"notes": ["Holes, whose edge lies at Γ: 10.7 mₑ at 14° from the normal to the bc plane, 19.8 at 14° from c and 67 along b, with a harmonic mean of 18.9. Their density-of-states mass, with all bands and valleys, is 14.5 mₑ. At the edge's own wavevector, the next band lies 0.08 eV lower. Among the states within 0.1 eV of the edge, that vertical distance falls to zero.", "The remaining notes are on the crystal's structure and ground state.", "The crystal lies 8 meV per atom above another structure of this formula, one from the Materials Project in space group P2_1/c."]}, "run_times": {"this_property": ["r²SCAN single point with band energies, 5 runs (14 atoms, 30 k-points): from 11 s (bands at 271 k-points) to 45 s (bands at 320 k-points) on 16 vCPUs (Intel Xeon), summing to 1.7 min.", "r²SCAN single point with band energies (14 atoms, 30 k-points, bands at 5 k-points): 10 s on 4 vCPUs (Intel Xeon).", "BoltzTraP2, band interpolation and Boltzmann transport (14 atoms, 10 bands, 495 irreducible k-points): 24 s on 4 vCPUs (AMD EPYC).", "Together these used 29 vCPU-minutes."]}}